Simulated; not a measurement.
{"series": "Loss of Me from SnMeₙF₄₋ₙ as a radical, in the gas", "what_changes": "the number of Me ligands, n", "about": "These values are gathered from the members' own records, and the series may have further members that aren't given here. A pair of members is compared in the methods that have both. The methods disagree on it if two put it in opposite orders, each by more than any stated margin, and it's otherwise too close to tell if one is within that margin. Signs are counted likewise. A percentage is null where the mean size is within the margin. Agreement between methods doesn't show that they're right.", "quantities": [{"quantity": "the reaction's enthalpy at 298 K, in kJ/mol", "methods_and_checks": ["Single points, in Gaussian bases, on PBE0-D3(BJ) structures, with shared vibrational and spin–orbit terms. CCSD(T) is in a triple-zeta basis, with MP2's correction to quadruple zeta. A member may never have been made. The check that follows covers only the members that are marked as within it. On 36 measured main-group bond enthalpies (nearly all to H, halogens or alkyls, and none of them to Ga or In), ωB97M-V is off by a mean of 10 kJ/mol (3.1%), and passes the marks that were set beforehand."], "members": [{"member": "SnMeF3", "note": "It's within the check.", "ωB97M-V": 300.0, "PBE0-D3(BJ)": 291.3, "r²SCAN-D4": 271.4, "ωB97M(2)": 304.8, "CCSD(T)": 306.4}, {"member": "SnMe2F2", "note": "It's within the check.", "ωB97M-V": 290.3, "PBE0-D3(BJ)": 280.5, "r²SCAN-D4": 260.0, "ωB97M(2)": 295.0, "CCSD(T)": 293.3}, {"member": "SnMe3F", "note": "It's within the check.", "ωB97M-V": 293.2, "PBE0-D3(BJ)": 283.7, "r²SCAN-D4": 264.0, "ωB97M(2)": 298.0, "CCSD(T)": 295.0}, {"member": "SnMe4", "note": "It's within the check.", "ωB97M-V": 294.4, "PBE0-D3(BJ)": 284.9, "r²SCAN-D4": 266.1, "ωB97M(2)": 298.9, "CCSD(T)": 294.6}], "agreement": {"margin": 4.0, "all methods": {"on_each_member's_sign": {"agree": 4, "disagree": 0}, "on_each_pair's_order": {"agree": 3, "disagree": 0, "too_close_to_tell": 3}}, "PBE0-D3(BJ) against ωB97M-V": {"on_each_member's_sign": {"agree": 4, "disagree": 0}, "on_each_pair's_order": {"agree": 4, "disagree": 0, "too_close_to_tell": 2}, "mean_difference": -9.38, "mean_absolute_difference_as_percent_of_the_mean_size": 3.2, "mean_absolute_difference_in_changes_between_members_as_percent_of_their_mean_size": 10.9}, "r²SCAN-D4 against ωB97M-V": {"on_each_member's_sign": {"agree": 4, "disagree": 0}, "on_each_pair's_order": {"agree": 4, "disagree": 0, "too_close_to_tell": 2}, "mean_difference": -29.1, "mean_absolute_difference_as_percent_of_the_mean_size": 9.9, "mean_absolute_difference_in_changes_between_members_as_percent_of_their_mean_size": 21.8}, "ωB97M(2) against ωB97M-V": {"on_each_member's_sign": {"agree": 4, "disagree": 0}, "on_each_pair's_order": {"agree": 3, "disagree": 0, "too_close_to_tell": 3}, "mean_difference": 4.7, "mean_absolute_difference_as_percent_of_the_mean_size": 1.6, "mean_absolute_difference_in_changes_between_members_as_percent_of_their_mean_size": 3.3}, "CCSD(T) against ωB97M-V": {"on_each_member's_sign": {"agree": 4, "disagree": 0}, "on_each_pair's_order": {"agree": 3, "disagree": 0, "too_close_to_tell": 3}, "mean_difference": 2.85, "mean_absolute_difference_as_percent_of_the_mean_size": 1.0, "mean_absolute_difference_in_changes_between_members_as_percent_of_their_mean_size": 65.3}}}, {"quantity": "the length of the bond that breaks, in Å", "methods_and_checks": ["Relaxed in PBE0-D3(BJ), in the DFT code. On 33 measured gas-phase bond lengths, PBE0-D3(BJ) is off by a mean of 0.009 Å (0.5%), and passes the marks that were set beforehand."], "members": [{"member": "SnMeF3", "PBE0-D3(BJ)": 2.104}, {"member": "SnMe2F2", "PBE0-D3(BJ)": 2.116}, {"member": "SnMe3F", "PBE0-D3(BJ)": 2.133}, {"member": "SnMe4", "PBE0-D3(BJ)": 2.149}]}]}